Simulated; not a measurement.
{"formula": "Ta2Mo2O11", "space_group": "R-3m", "property": "band gap under pressure", "method": {"name": "r²SCAN+rVV10, from cells of slightly less and more volume with the shape and atoms relaxed, at 0 K", "program": "dft", "known_error": "In our tests of r²SCAN on nine mostly stiff crystals without moments, the gap's dE/d ln V was on average 1.0 eV from the measured one and its dE/dP 7 meV per GPa, though a soft crystal's error per GPa can be many times that."}, "notes": ["Its molecules, chains or layers are only weakly bound to one another, so the modulus, and any slope per GPa, is rough.", "The slopes leave out spin–orbit coupling, which can change them.", "The remaining notes are on the crystal's structure and ground state.", "In a wide-gap oxide of Ti, V, Nb, Ta, Mo or W, the gap in r²SCAN+rVV10 is typically 0 to 15% below the measured edge of absorption, by our tests.", "With spin–orbit coupling a gap in r²SCAN+rVV10 is usually too narrow, so it needn't be nearer the real one than the gap without."], "caution": "Some of these results are doubtful; see the notes after them.", "values": {"gap_slope_with_pressure_meV_per_GPa": 19.2, "gap_slope_with_log_volume_eV": -0.72, "least_direct_gap_slope_with_log_volume_eV": -0.84, "hydrostatic_bulk_modulus_GPa": 37.3}, "structure": {"cell": {"a": 5.639, "c": 24.923}, "sites": [["Ta", "6c", 0, 0, 0.127], ["Mo", "6c", 0, 0, 0.3842], ["O", "6c", 0, 0, 0.3159], ["O", "9d", 0.5, 0, 0.5], ["O", "18h", 0.1615, 0.8385, 0.0751]], "relaxed_in": "r²SCAN+rVV10", "starting_structure": "a calculated one from the Materials Project"}, "ground_state": {"method": "r²SCAN+rVV10", "program": "dft", "energy_above_hull_meV_per_atom": 16, "band_gap_eV": 3.1, "band_gap_with_spin_orbit_eV": 2.98, "magnetic_order": "none"}, "notes_on_the_results": {"notes": ["With 2% less and more volume (steps of 0.02 in ln V), and the shape and atoms relaxed, the pressure changes by +0.79 and −0.71 GPa, which is a bulk modulus of 37.3 GPa. Each 1% of volume changes a by 0.04% and c by 0.92%.", "The r²SCAN+rVV10 gap changes by +16 meV when squeezed and by −12 meV when stretched, so dE/d ln V is −0.72 eV and dE/dP is 19.2 meV per GPa.", "The least direct gap changes by +19 meV when squeezed and by −14 meV when stretched, so its dE/d ln V is −0.84 eV and its dE/dP is 22.5 meV per GPa.", "A slope of under 1 eV in the volume is within the method's error, so even its sign is unsure."]}, "run_times": {"this_property": ["r²SCAN+rVV10 relaxation in a fixed cell, 5 runs (15 atoms, 196 k-points): from 9 s (2 steps) to 25 s (3 steps) on 16 vCPUs (AMD EPYC), summing to 99 s.", "r²SCAN+rVV10 single point with band energies, 3 runs (15 atoms, 49 k-points, bands at 26 k-points): 10 to 15 s each on 4 vCPUs (AMD EPYC), summing to 40 s.", "Together these used 29 vCPU-minutes."]}}